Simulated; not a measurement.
{"formula": "Tl2Ag(CO3)2", "space_group": "C2/m", "property": "Bader charges", "method": {"name": "r²SCAN, with Bader's analysis of the density", "program": "our DFT code", "known_error": "In our tests on over 100 crystals, our DFT code's and VASP's mean charges of an element differed by 0.01 e in the median, and by about 0.3 e at most, in perchlorates, where our DFT code's match a calculation with all the electrons."}, "notes": ["Sites are numbered by element in the order of the structure's list, and are given only where an element's atoms differ by 0.05 e or more.", "A Bader charge is not an oxidation state: in a salt it's usually smaller, and in an alloy it also counts how the atoms share the space.", "Our own script averages the atoms' charges, and gives any maximum of the density on a bond between two like atoms of a non-metal or metalloid to those atoms.", "The values leave out spin–orbit coupling.", "The remaining notes are on the crystal's structure and ground state.", "r²SCAN can choose the wrong magnetic order, or give one to a crystal that really has none."], "caution": "The crystal's structure or ground state is in some doubt; see the notes after the results.", "structure": {"cell": {"a": 11.335, "b": 5.207, "c": 6.585, "beta": 118.05}, "sites": [["Tl", "4i", 0.1845, 0, 0.7053], ["Ag", "2a", 0, 0, 0], ["C", "4i", 0.4897, 0, 0.7725], ["O", "4i", 0.3873, 0, 0.1639], ["O", "8j", 0.0803, 0.2893, 0.2638]], "relaxed_in": "r²SCAN", "starting_structure": "a calculated one from the Alexandria database"}, "values": {"mean_charges_e": {"Tl": 0.83, "Ag": 0.99, "C": 2.32, "O": -1.22}, "charges_of_unlike_sites_e": {"O1": -1.29, "O2": -1.18}, "mean_basin_volumes_Å3": {"Tl": 28.5, "Ag": 18.5, "C": 3.2, "O": 14.8}}, "ground_state": {"method": "r²SCAN", "program": "our DFT code", "energy_above_hull_meV_per_atom": 26, "magnetic_order": "antiferromagnetic"}, "notes_on_the_results": {"notes": ["The remaining notes are on the crystal's structure and ground state.", "In r²SCAN, a gap as narrow as this crystal's is often half the real one, or less."]}, "run_times": {"this_property": ["Our DFT code, r²SCAN single point with Bader charges (22 atoms, 288 k-points, spin-polarised): 2.3 min on 16 vCPUs (Intel Xeon)."]}}